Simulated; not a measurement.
{"property": "binding energies and charge levels of a defect pair", "host": "zinc-blende BAs", "formula": "BAs", "space_group": "F-43m", "defect": "Si on a site of As next to a vacancy of As", "symbol": "Si_As–v_As", "method": "The defects' values and the gaps are calculated by DFT, and not measured. The main ones are the hybrid HSE06's, with r²SCAN's beside them where those were obtained. The program is the DFT code (and for some runs version 0.2.0), a plane-wave PAW code, at 420 eV, with one mean-value k-point in each supercell. In every functional the cell is held at r²SCAN's lattice, and the host's sites and the distances between them are r²SCAN's. At each charge r²SCAN relaxed many starts in the small cell (sites, bonds made or broken, spins and random moves), and the best of those in the main cell. HSE06 then relaxed the best few at the charges that might be stable, with further starts where a carrier might settle on one atom. In the main cell the lowest states' energies add r²SCAN's change from that k-point to a 2×2×2 mesh. Charged cells have Kumagai and Oba's correction (Phys. Rev. B 89, 195205), by our own code, with the static permittivity. Band edges are the perfect crystal's in the same functional, a hybrid's from a coarse mesh plus r²SCAN's change to a fine one, and they aren't shifted to the measured gap. As a check of the size, r²SCAN's lowest structures were relaxed again in the large cell. There is no spin–orbit coupling, dispersion term or vibrational energy. Each run's spin is collinear and fixed. Open shells with no net spin were tried only on dangling bonds in a covalent crystal, or where some moments had turned over by themselves. Holes on separate anions were mostly tried only with parallel spins, so their net spin is undecided.", "known_error": "Against 60 measured levels of pairs, most of them in Si and none a deep one in an oxide, this method's HSE06 missed by 0.09 eV on average and by at most 0.42, so close levels or spins may be in the wrong order, and 14 of the 60 came out metastable or at or beyond a band's edge. Against 18 measured binding energies HSE06 missed by 0.21 eV on average and by at most 0.74, nearly always binding too strongly. Other functionals' values weren't checked against measurements. Levels in wide-gap oxides and nitrides are probably less sure, since they move with the share of exact exchange. The large cell moved about 95% of r²SCAN's levels and bindings by 0.09 eV or less, though it tends to move a layered host's further. Searching 61 defects again, with three times the random moves, found a lower state in HSE06 for 5 of them, by 0.2 to 0.5 eV, and at 7 of 183 stable charges.", "definitions": "The two parts are nearest neighbours of their kinds of site, and an interstitial lies beside its partner or on an atom beside it. A binding energy is the separate parts' energy less the pair's, so it's positive where they attract. At a fixed charge the parts share it in the cheapest way that their counted states allow, which may leave a hole (h⁺) or an electron (e⁻) to the crystal. At a given Fermi level each has its own stable charge, and electrons come and go at that level. A neutral defect is the lowest of its neutral state and its charged ones with their carriers given to the crystal, at the band's edge or self-trapped. Each charge has the lowest sites, shape and spin that were found for it, so a level may join states on unlike sites. Levels are thermodynamic. Stable charges, structures and unlabelled values are HSE06's. A level at or just beyond an edge is of a localised state, and may lie inside the real gap, above all where HSE06's is too narrow. Another functional's values are for the same charges, from its own valence band, and may lie outside its own gap. They're left out where no such state was obtained in it, or its lowest isn't counted. A state isn't counted if a carrier has over 30% of its weight spread on the far half of the atoms, so shallow, hydrogen-like levels are missing, and such a donor or acceptor shows as charged across the gap. Nor is one in which the host breaks down at an extreme charge, by joining its anions with more holes than the parts bring or by further atoms leaving their sites, though most that have a milder charge's shape do count, as do most pairs with v_O at +2. Such states weren't searched in full. A state's energy is its cell's less the perfect cell's, with its electrons exchanged at the valence band's top and no reservoir for its atoms. Its nearest atoms are in Å from its middle. An atom's moment is the spin in its share of the cell, which can be a neighbour's dangling bond's. A small v is a vacancy.", "notes_with_values_in_HSE06_unless_they_name_another_method": ["Some of these results are doubtful; see the notes after them."], "band_gap_eV": {"HSE06": 1.83, "r2SCAN": 1.38}, "binding_energies": {"at_fixed_charge": [{"reaction": "Si_As(-1) + v_As(+1) → Si_As–v_As(0)", "binding_eV": {"HSE06": 0.47, "r2SCAN": 0.45, "r2SCAN_in_the_large_cell": 0.45}}, {"reaction": "Si_As(-1) + v_As(0) → Si_As–v_As(-1)", "binding_eV": {"HSE06": 0.17, "r2SCAN": 0.15, "r2SCAN_in_the_large_cell": 0.15}}, {"reaction": "Si_As(-1) + v_As(-1) → Si_As–v_As(-2)", "binding_eV": {"HSE06": -0.41, "r2SCAN": -0.42, "r2SCAN_in_the_large_cell": -0.41}}], "by_fermi_level_in_HSE06": [{"fermi_level": "the valence band's top", "reaction": "Si_As(-1) + v_As(+1) → Si_As–v_As(0)", "binding_eV": {"HSE06": 0.47}}, {"fermi_level": "mid-gap", "reaction": "Si_As(-1) + v_As(0) → Si_As–v_As(0) + e⁻", "binding_eV": {"HSE06": 0.43}}, {"fermi_level": "the conduction band's bottom", "reaction": "Si_As(-1) + v_As(-1) → Si_As–v_As(-2)", "doubt": "Undecided, since in HSE06 it would move by -0.7 eV with the rearranged states that aren't counted.", "binding_eV": {"HSE06": -0.41}}], "between_neutral_defects_in_HSE06": {"binding_eV": {"HSE06": 1.34}, "with_their_carriers_in_the_crystal": ["Si_As(-1)"]}}, "stable_charges_in_HSE06": [0, -1, -2], "charge_transition_levels": [{"transition": "(0/-1)", "above_valence_band_eV": {"HSE06": 1.17, "r2SCAN": 0.8, "r2SCAN_in_the_large_cell": 0.79}, "below_conduction_band_in_HSE06_eV": 0.66}, {"transition": "(-1/-2)", "above_valence_band_eV": {"HSE06": 1.67, "r2SCAN": 1.34, "r2SCAN_in_the_large_cell": 1.34}, "below_conduction_band_in_HSE06_eV": 0.16}], "levels_at_or_just_beyond_an_edge_in_HSE06": [{"transition": "(+1/0)", "above_valence_band_eV": {"HSE06": -0.1, "r2SCAN": -0.35, "r2SCAN_in_the_large_cell": -0.34}, "below_conduction_band_in_HSE06_eV": 1.92}], "parts_alone": {"Si_As": {"stable_charges_in_HSE06": [-1], "charge_transition_levels": []}, "v_As": {"stable_charges_in_HSE06": [1, 0, -1], "charge_transition_levels": [{"transition": "(+1/0)", "above_valence_band_eV": {"HSE06": 0.87, "r2SCAN": 0.5, "r2SCAN_in_the_large_cell": 0.49}, "below_conduction_band_in_HSE06_eV": 0.96}, {"transition": "(0/-1)", "above_valence_band_eV": {"HSE06": 1.09, "r2SCAN": 0.77, "r2SCAN_in_the_large_cell": 0.78}, "below_conduction_band_in_HSE06_eV": 0.73}]}}, "states": [{"method": "HSE06, with r²SCAN's change to the finer mesh in its energy", "charge": 1, "stable_for_fermi_levels_eV": null, "net_spin_μB": 1, "structure": "One Si lies on a 4-fold site of As, with 4 B at 1.98 to 2.08 Å. A 4-fold site of As is empty, 3.39 Å from the Si. Its largest moments, in μB, are 0.30 on B, 0.22 on B and 0.22 on B.", "energy_eV": {"HSE06": 9084.501}, "of_which_Kumagai_Oba_correction_eV": -0.029}, {"method": "HSE06, with r²SCAN's change to the finer mesh in its energy", "charge": 0, "stable_for_fermi_levels_eV": [0.0, 1.17], "net_spin_μB": 0, "structure": "One Si lies on a 4-fold site of As, with 4 B at 1.99 to 2.06 Å. A 4-fold site of As is empty, 3.38 Å from the Si.", "energy_eV": {"HSE06": 9084.406}, "of_which_Kumagai_Oba_correction_eV": 0, "nearest_atoms": ["Si 1.20 1.20 0.02", "B 0.16 0.16 -1.34", "B 2.38 0.02 1.16", "B 0.02 2.38 1.16", "B 2.37 2.37 -1.21", "B -2.45 -2.45 -1.27", "B -2.47 0.07 1.26", "B 0.07 -2.47 1.26"], "next_state_found": {"method": "HSE06", "higher_by_eV": {"HSE06": 0.72}, "net_spin_μB": 2, "structure": "One Si lies on a 4-fold site of As, with 4 B at 1.98 to 2.07 Å. A 4-fold site of As is empty, 3.39 Å from the Si. Its largest moments, in μB, are 0.72 on B, 0.41 on B and 0.32 on B."}}, {"method": "HSE06, with r²SCAN's change to the finer mesh in its energy", "charge": -1, "stable_for_fermi_levels_eV": [1.17, 1.67], "net_spin_μB": 1, "structure": "One Si lies on a 4-fold site of As, with 4 B at 1.99 to 2.07 Å. A 4-fold site of As is empty, 3.38 Å from the Si. Its largest moments, in μB, are 0.61 on B, 0.53 on B and -0.37 on B. With opposed moments it may be a broken-symmetry stand-in, in which case the true spin state and the gaps to other spins may differ.", "energy_eV": {"HSE06": 9085.572}, "of_which_Kumagai_Oba_correction_eV": 0.296, "nearest_atoms": ["Si 0.02 -1.19 -1.19", "B -1.33 -0.17 -0.16", "B 1.16 -2.38 -0.02", "B 1.17 -0.01 -2.38", "B -1.21 -2.37 -2.37", "B 1.22 -0.05 2.44", "B -1.29 2.42 2.47", "B 1.27 2.44 -0.09"]}, {"method": "HSE06, with r²SCAN's change to the finer mesh in its energy", "charge": -2, "stable_for_fermi_levels_eV": [1.67, 1.83], "net_spin_μB": 0, "structure": "One Si lies on a 4-fold site of As, with 4 B at 2.00 to 2.06 Å. A 4-fold site of As is empty, 3.35 Å from the Si. Its largest moments, in μB, are -0.63 on B, 0.62 on B, 0.58 on B and -0.55 on B. With opposed moments it may be a broken-symmetry stand-in, in which case the true spin state and the gaps to other spins may differ.", "energy_eV": {"HSE06": 9087.243}, "of_which_Kumagai_Oba_correction_eV": 0.875, "nearest_atoms": ["Si 0.00 -1.18 -1.19", "B -1.26 -0.08 -0.11", "B 1.18 -0.03 -2.38", "B 1.17 -2.37 -0.02", "B -1.17 -2.38 -2.38", "B -1.27 2.41 2.45", "B 1.28 2.43 -0.09", "B 1.28 -0.07 2.46"], "next_state_found": {"method": "HSE06, with r²SCAN's change to the finer mesh in its energy", "higher_by_eV": {"HSE06": 0.01}, "net_spin_μB": 2, "structure": "One Si lies on a 4-fold site of As, with 4 B at 2.00 to 2.06 Å. A 4-fold site of As is empty, 3.35 Å from the Si. Its largest moments, in μB, are 0.63 on B, 0.62 on B, 0.60 on B and -0.38 on B. With opposed moments it may be a broken-symmetry stand-in, in which case the true spin state and the gaps to other spins may differ."}}, {"method": "HSE06, with r²SCAN's change to the finer mesh in its energy", "charge": -3, "stable_for_fermi_levels_eV": null, "net_spin_μB": 1, "structure": "One Si lies on a 4-fold site of As, with 4 B at 1.98 to 2.05 Å. A 4-fold site of As is empty, 3.37 Å from the Si. Its largest moments, in μB, are -0.60 on B, 0.52 on B, 0.46 on B and 0.45 on B. With opposed moments it may be a broken-symmetry stand-in, in which case the true spin state and the gaps to other spins may differ.", "energy_eV": {"HSE06": 9089.841}, "of_which_Kumagai_Oba_correction_eV": 1.704}], "search": {"charges_tried": [-4, -3, -2, -1, 0, 1, 2, 3, 4], "r2SCAN_relaxations_in_the_small_cell": 392, "r2SCAN_relaxations_in_the_main_cell": 58, "HSE06_relaxations": 10}, "host_crystal": {"lattice": "relaxed in r²SCAN", "primitive_cell_Å": ["2.3919 -2.3919 0.0000", "-2.3919 0.0000 -2.3919", "2.3919 2.3919 0.0000"], "atoms_Å": ["B 0.0000 0.0000 0.0000", "As 1.1960 -1.1960 -1.1960"], "static_permittivity_in_r2SCAN_xx_yy_zz": [9.4, 9.4, 9.4], "supercells": {"small": {"atoms": 64, "nearest_image_Å": 9.6}, "main": {"atoms": 216, "nearest_image_Å": 14.4, "matrix": [[-3, 0, 3], [-3, 0, -3], [-3, -6, -3]], "k_point": [0.23, -0.23, -0.25]}, "large": {"atoms": 512, "nearest_image_Å": 19.1}}}, "notes_on_the_results": {"notes_with_values_in_HSE06_unless_they_name_another_method": ["Si_As–v_As(+1) is metastable: in r²SCAN the same atoms are 0.99 eV lower as another defect, which isn't counted and wasn't itself searched. There: One B lies 0.47 Å from a 4-fold site of As, with 3 B at 1.74 to 1.76 Å. One Si lies on a 4-fold site of As, with 4 B at 2.03 to 2.07 Å. A 4-fold site of B is empty, 2.54 Å from the B and 3.91 Å from the Si. Those two atoms are 3.35 Å apart. Its largest moments, in μB, are 0.18 on As and 0.14 on As.", "Si_As–v_As(0) is metastable: in r²SCAN the same atoms are 1.07 eV lower as another defect, which isn't counted and wasn't itself searched. There: One B lies 0.47 Å from a 4-fold site of As, with 3 B at 1.73 to 1.77 Å. One Si lies on a 4-fold site of As, with 4 B at 2.03 to 2.08 Å. A 4-fold site of B is empty, 2.54 Å from the B and 5.18 Å from the Si. Those two atoms are 2.96 Å apart.", "Si_As–v_As(-1) is metastable: in r²SCAN the same atoms are 1.77 eV lower as another defect, which isn't counted and wasn't itself searched. There: One B lies 0.46 Å from a 4-fold site of As, with 3 B at 1.75 to 1.76 Å. One Si lies on a 4-fold site of As, with 4 B at 2.03 to 2.06 Å. A 4-fold site of B is empty, 2.53 Å from the B and 3.91 Å from the Si. Those two atoms are 3.33 Å apart. Its largest moments, in μB, are 0.39 on As and 0.10 on As.", "Si_As–v_As(-2) is metastable: in r²SCAN the same atoms are 3.07 eV lower as another defect, which isn't counted and wasn't itself searched. There: One B lies 0.46 Å from a 4-fold site of As, with 3 B at 1.75 Å. One Si lies on a 4-fold site of As, with 3 B at 2.00 to 2.03 Å. A 4-fold site of B is empty, 2.53 Å from the B and 2.11 Å from the Si. Those two atoms are 3.82 Å apart.", "Si_As–v_As(-2) has another spin within 0.1 eV, so its spin is undecided.", "v_As(+1) is metastable: in r²SCAN the same atoms are 1.59 eV lower as another defect, which isn't counted and wasn't itself searched. There: One B lies 0.46 Å from a 4-fold site of As, with 3 B at 1.76 Å. A 4-fold site of B is empty, 2.53 Å from the B.", "v_As(0) is metastable: in r²SCAN the same atoms are 2.08 eV lower as another defect, which isn't counted and wasn't itself searched. There: One B lies 0.46 Å from a 4-fold site of As, with 3 B at 1.74 to 1.76 Å. A 4-fold site of B is empty, 2.53 Å from the B. Its largest moments, in μB, are 0.40 on As and 0.10 on As.", "v_As(-1) is metastable: in r²SCAN the same atoms are 2.59 eV lower as another defect, which isn't counted and wasn't itself searched. There: One B lies 0.46 Å from a 4-fold site of As, with 3 B at 1.75 to 1.76 Å. A 4-fold site of B is empty, 2.53 Å from the B.", "v_As(-1) has another spin within 0.1 eV, so its spin is undecided.", "v_As(-3) has a state in which atoms of the host have left their sites to take the further electrons, which isn't counted. It would lie under the more positive charges for a Fermi level above 1.49 eV."]}, "run_times": ["search of many r²SCAN relaxations, four at a time, in the small cell, 14 runs (63 to 64 atoms): 285 to 1,288 s each on 16 vCPUs (AMD EPYC).", "r²SCAN relaxation, in the main cell, 59 runs: 4 to 18 s each on one H100.", "HSE06 band edges, in the primitive cell (2 atoms): 8 s on 32 vCPUs (AMD EPYC).", "r²SCAN band edges, in the primitive cell, 2 runs (2 atoms): 6 to 22 s each on 32 vCPUs (AMD EPYC).", "HSE06 relaxation, in the main cell, 11 runs: 8 to 22 s each on one H100.", "r²SCAN single point, in the main cell on 2×2×2 k-points, 14 runs: 6 to 11 s each on one H100.", "r²SCAN single point, in the main cell, 6 runs: 4 to 5 s each on one H100.", "r²SCAN relaxation, in the large cell, 5 runs: 9 to 20 s each on one H100."]}